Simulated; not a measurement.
{"formula": "Sc3NiAl3Ge2", "space_group": "P-62m", "property": "relaxed structure and formation energy", "method": {"name": "r²SCAN", "program": "dft", "known_error": "On alloys and other crystals with few anions or none in our tests, it missed measured formation enthalpies by 0.05 eV per atom and volumes by 1.5% on average. Its competing phases and elements may have used one too. Put on one zero, their energies agreed within 0.13 meV per atom in nine of ten, but about one magnetic run in fifty ended in another state."}, "notes": ["A learned potential took the relaxation's first steps, and DFT finished it. No distortion of lower symmetry was looked for, except any that an order of spins or orbitals brings, so the crystal may be unstable against one.", "The hull is built from a list of measured and predicted phases of these elements, in the same method. Most of those were relaxed by a learned potential and then loosely by DFT, which in a few left the potential's cell as it was.", "In our tests the cohesive energies of 22 transition metals missed by 0.4 eV per atom on average, and a compound carries its elements' errors in proportion.", "The states at the Fermi level are averaged over about 0.1 eV.", "Our list of phases has no other structure of this formula, so none was compared."], "values": {"formation_energy_eV_per_atom": -0.789, "energy_above_hull_meV_per_atom": 0, "cohesive_energy_eV_per_atom": 4.71, "band_gap_eV": 0.0, "states_at_fermi_level_per_eV_per_atom": 0.44, "unenhanced_sommerfeld_coefficient_mJ_per_K2_per_mol_of_atoms": 1.03, "density_g_per_cm3": 4.6, "volume_Å3_per_atom": 16.84, "magnetic_order": "none", "dimensions_of_bonding": 3, "is_polar": false, "nearest_neighbours_Å": {"Ni–Al": 2.51, "Al–Ge": 2.61, "Sc–Ni": 2.69}, "neighbours": {"Sc": "1 Ni at 2.69 Å, 4 Ge at 2.83 Å, 6 Al (4 at 3.06 and 2 at 3.12 Å) and 4 Sc at 3.50 Å", "Ni": "6 Al at 2.51 Å and 3 Sc at 2.69 Å", "Al": "2 Ni at 2.51 Å, 2 Ge at 2.61 Å, 2 Al at 2.68 Å and 6 Sc (4 at 3.06 and 2 at 3.12 Å)", "Ge": "3 Al at 2.61 Å and 6 Sc at 2.83 Å"}, "shortest_distances_of_other_pairs_Å": {"Ge–Ge": 3.84, "Ni–Ni": 3.96}, "lowest_mixture_of_other_formulas": [{"formula": "Sc11Al2Ge8", "space_group": "I4/mmm", "share_of_atoms": 0.5, "formation_energy_eV_per_atom": -0.882, "structure_is_from": "the Materials Project"}, {"formula": "Ni2Al3", "space_group": "P-3m1", "share_of_atoms": 0.278, "formation_energy_eV_per_atom": -0.64, "structure_is_from": "the Materials Project"}, {"formula": "ScAl3", "space_group": "Pm-3m", "share_of_atoms": 0.159, "formation_energy_eV_per_atom": -0.481, "structure_is_from": "the Materials Project"}, {"formula": "ScGe", "space_group": "Cmcm", "share_of_atoms": 0.064, "formation_energy_eV_per_atom": -0.895, "structure_is_from": "the Materials Project"}], "energy_above_that_mixture_meV_per_atom": -37}, "structure": {"cell": {"a": 6.646, "c": 3.962}, "sites": [["Sc", "3f", 0.4048, 0, 0], ["Ni", "1a", 0, 0, 0], ["Al", "3g", 0.7669, 0, 0.5], ["Ge", "2d", "1/3", "2/3", 0.5]], "relaxed_in": "r²SCAN", "before_relaxation": {"source": "a calculated one from the Open Quantum Materials Database", "space_group": "P-62m", "cell": {"a": 6.683, "c": 3.966}, "sites": [["Sc", "3f", 0.405, 0, 0], ["Ni", "1a", 0, 0, 0], ["Al", "3g", 0.7664, 0, 0.5], ["Ge", "2d", "1/3", "2/3", 0.5]]}}, "notes_on_the_results": {"notes": ["The formation energy is relative to hcp Sc (ferromagnetic in r²SCAN, unlike the real metal; the moments lower it by about 40 meV per atom), ferromagnetic fcc Ni, fcc Al and diamond Ge.", "The relaxed crystal is itself among the listed phases, one from OQMD.", "No lower state came from starting with parallel or opposed spins. The first, coarse run had moments, which died in the relaxation."]}, "run_times": {"relaxation_and_ground_state": ["The learned potential PET-OMat, first guess at the structure, which DFT may not use (9 atoms): 7 s on 4 vCPUs (Intel Xeon).", "r²SCAN single point, 10 runs: from 10 s (9 atoms, 96 k-points, spin-polarised) to 35 s (18 atoms, 135 k-points, spin-polarised, light settings) on 4 vCPUs (AMD EPYC), summing to 2.8 min.", "r²SCAN single point, 2 runs (18 atoms, spin-polarised, light settings): 25 s (180 k-points) and 26 s (162 k-points) on 16 vCPUs (AMD EPYC).", "r²SCAN relaxation, 3 runs (9 atoms): from 15 s (832 k-points, 3 steps) to 16 s (360 k-points, spin-polarised, 5 steps) on 16 vCPUs (AMD EPYC), summing to 47 s.", "r²SCAN single point with band energies (9 atoms, 360 k-points, bands at 144 k-points): 11 s on 16 vCPUs (AMD EPYC).", "Together these used 41 vCPU-minutes."]}}